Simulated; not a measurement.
{"formula": "BaMg2Bi2", "space_group": "P-3m1", "property": "band gap", "method": {"name": "HSE06, without phonons or spin–orbit coupling, but for the values that name the coupling", "program": "dft", "known_error": "In our tests on 56 compounds of Tl, Pb or Bi, HSE06 without spin–orbit coupling missed the measured gap by 0.5 eV on average, and was usually too wide."}, "notes": ["The change that spin–orbit coupling makes to the gap is from HSE06 made self-consistent with it.", "The gap with the coupling is the one to compare with measurement.", "In our tests on 16 gaps under 4 eV, HSE06 with the coupling was 0.2 eV narrower than measured on average, and it can be 1 eV narrower in an ionic crystal.", "The remaining notes are on the crystal's structure and ground state.", "The ground state's two gaps alone don't show whether spin–orbit coupling has inverted the bands."], "caution": "Some of these results are doubtful; see the notes after them.", "structure": {"cell": {"a": 4.864, "c": 8.247}, "sites": [["Ba", "1a", 0, 0, 0], ["Mg", "2d", "1/3", "2/3", 0.3779], ["Bi", "2d", "1/3", "2/3", 0.7355]], "relaxed_in": "r²SCAN+rVV10", "starting_structure": "a measured one from the Crystallography Open Database"}, "values": {"band_gap_eV": 1.12, "gap_type": "direct", "valence_top_at": "Γ", "conduction_bottom_at": "Γ", "least_direct_gap_eV": 1.12, "band_gap_with_spin_orbit_eV": 0.48, "least_direct_gap_with_spin_orbit_eV": 0.48}, "ground_state": {"method": "r²SCAN+rVV10", "program": "dft", "energy_above_hull_meV_per_atom": 0, "band_gap_eV": 1.05, "band_gap_with_spin_orbit_eV": 0.46, "magnetic_order": "none"}, "notes_on_the_results": {"notes": ["In so narrow a gap the coupling may have inverted the bands, which this calculation doesn't check."]}, "run_times": {"this_property": ["HSE06 single point with band energies (5 atoms, 144 k-points, bands at 2 k-points): 25 s on 16 vCPUs (AMD EPYC).", "HSE06+SOC single point (5 atoms, 144 k-points): 93 s on 16 vCPUs (AMD EPYC).", "Together these used 31 vCPU-minutes."]}}